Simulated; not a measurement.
{"formula": "UTiNb2O10", "space_group": "Fddd", "property": "electric field gradients and quadrupole couplings", "method": {"name": "r²SCAN", "program": "dft", "known_error": "In our tests on 74 crystals, 83 quadrupole couplings of various elements lay typically 10% from the measured ones, and within 25% four times in five, though small ones can be far off."}, "notes": ["The gradients are for atoms at rest. Vzz is the tensor's principal value of largest size. A coupling is the size of eQVzz/h, for the isotope's tabulated quadrupole moment Q (Stone, IAEA, INDC(NDS)-0833, 2021). A site's number counts its element's sites in the structure's order. The gradients are calculated with harder PAW data than usual, which can change the gradients at elements other than U by about a tenth.", "Spin–orbit coupling is left out, which can move the gradients at and beside U. In our tests it moved some heavy elements' by next to nothing, and Bi's in Bi₂Se₃ by over half.", "The remaining notes are on the crystal's structure and ground state.", "Where empty 5f levels set the gap, that in r²SCAN can be far narrower than a hybrid functional's, and we haven't tested it against measurement.", "With spin–orbit coupling a gap in r²SCAN is usually too narrow, so it needn't be nearer the real one than the gap without."], "structure": {"origin_choice": 2, "cell": {"a": 7.239, "b": 12.479, "c": 16.902}, "sites": [["U", "8a", 0.125, 0.125, 0.125], ["Ti", "8b", 0.125, 0.125, 0.625], ["Nb", "16g", 0.125, 0.125, 0.4029], ["O", "16f", 0.125, 0.3289, 0.125], ["O", "16g", 0.125, 0.125, 0.0197], ["O", "16g", 0.125, 0.125, 0.5085], ["O", "32h", 0.0746, 0.2735, 0.8744]], "relaxed_in": "r²SCAN", "starting_structure": "a calculated one from the Materials Project"}, "values": {"sites": {"U": {"Vzz_1e21_V_per_m2": 74.0, "asymmetry": 0.13, "Vzz_axis": "along c (towards a neighbouring O)"}, "Ti": {"Vzz_1e21_V_per_m2": -3.76, "asymmetry": 0.61, "isotope": "49Ti", "quadrupole_coupling_size_MHz": 22.4, "highest_NQR_line_MHz": 4.62}, "Nb": {"Vzz_1e21_V_per_m2": 13.1, "asymmetry": 0.77, "isotope": "93Nb", "quadrupole_coupling_size_MHz": 101, "highest_NQR_line_MHz": 16.1}, "O1": {"Vzz_1e21_V_per_m2": -3.11, "asymmetry": 0.02, "isotope": "17O", "quadrupole_coupling_size_MHz": 1.93, "highest_NQR_line_MHz": 0.578}, "O2": {"Vzz_1e21_V_per_m2": 1.29, "asymmetry": 0.37, "isotope": "17O", "quadrupole_coupling_size_MHz": 0.799, "highest_NQR_line_MHz": 0.234}, "O3": {"Vzz_1e21_V_per_m2": 2.22, "asymmetry": 0.19, "isotope": "17O", "quadrupole_coupling_size_MHz": 1.38, "highest_NQR_line_MHz": 0.41}, "O4": {"Vzz_1e21_V_per_m2": -3.03, "asymmetry": 0.45, "isotope": "17O", "quadrupole_coupling_size_MHz": 1.88, "highest_NQR_line_MHz": 0.542}}}, "ground_state": {"method": "r²SCAN", "program": "dft", "energy_above_hull_meV_per_atom": 0, "magnetic_order": "none"}, "run_times": {"this_property": ["r²SCAN single point with electric field gradients (28 atoms, 5×5×5 k-mesh, 800 eV cutoff): 36 s on 16 vCPUs (AMD EPYC)."]}}